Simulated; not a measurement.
{"formula": "CaMgGa2Al2", "space_group": "P-3m1", "property": "relaxed structure and formation energy", "method": {"name": "r²SCAN", "program": "dft", "known_error": "On alloys and other crystals with few anions or none in our tests, it missed measured formation enthalpies by 0.05 eV per atom and volumes by 1.5% on average. Its competing phases and elements may have used any of our builds. Put on one zero, their energies agreed within 0.13 meV per atom in nine of ten, but about one magnetic run in fifty ended in another state."}, "notes": ["The hull is built from a list of measured and predicted phases of these elements, in the same method. Most of those were relaxed by a learned potential and then loosely by DFT, which in a few left the potential's cell as it was.", "The states at the Fermi level are averaged over about 0.1 eV.", "The formation energy is relative to fcc Ca, hcp Mg, α-Ga and fcc Al.", "Our list of phases has no other structure of this formula, so none was compared."], "structure": {"cell": {"a": 4.498, "c": 6.837}, "sites": [["Ca", "1a", 0, 0, 0], ["Mg", "1b", 0, 0, 0.5], ["Ga", "2d", "1/3", "2/3", 0.2767], ["Al", "2d", "1/3", "2/3", 0.7034]], "relaxed_in": "r²SCAN", "before_relaxation": {"source": "a calculated one from the Alexandria database", "space_group": "P-3m1", "cell": {"a": 4.527, "c": 6.866}, "sites": [["Ca", "1a", 0, 0, 0], ["Mg", "1b", 0, 0, 0.5], ["Ga", "2d", "1/3", "2/3", 0.268], ["Al", "2d", "1/3", "2/3", 0.7115]]}}, "values": {"formation_energy_eV_per_atom": -0.276, "energy_above_hull_meV_per_atom": 74, "cohesive_energy_eV_per_atom": 3.05, "band_gap_eV": 0.0, "states_at_fermi_level_per_eV_per_atom": 0.38, "unenhanced_sommerfeld_coefficient_mJ_per_K2_per_mol_of_atoms": 0.91, "density_g_per_cm3": 3.57, "volume_Å3_per_atom": 19.97, "magnetic_order": "none", "dimensions_of_bonding": 3, "is_polar": false, "nearest_neighbours_Å": {"Ga–Al": 2.6, "Mg–Al": 2.95, "Ca–Ga": 3.21}, "neighbours": {"Ca": "6 Ga at 3.21 Å, 6 Al at 3.29 Å and 2 Mg at 3.42 Å", "Mg": "6 Al at 2.95 Å, 6 Ga at 3.01 Å and 2 Ca at 3.42 Å", "Ga": "4 Al (3 at 2.60 and 1 at 2.92 Å), 3 Mg at 3.01 Å and 3 Ca at 3.21 Å", "Al": "4 Ga (3 at 2.60 and 1 at 2.92 Å), 3 Mg at 2.95 Å and 3 Ca at 3.29 Å"}, "shortest_distances_of_other_pairs_Å": {"Al–Al": 3.81}, "lowest_mixture_of_other_formulas": [{"formula": "CaMgGa2Al", "space_group": "I-4m2", "share_of_atoms": 0.833, "formation_energy_eV_per_atom": -0.421, "structure_is_from": "OQMD"}, {"formula": "Al", "share_of_atoms": 0.167}], "energy_above_that_mixture_meV_per_atom": 74}, "notes_on_the_results": {"notes": ["DFT reaches this structure both by itself and after a learned potential has taken the relaxation's first steps. No distortion of lower symmetry was looked for, except any that an order of spins or orbitals brings, so the crystal may be unstable against one.", "No moments survive from a start with parallel spins."]}, "run_times": {"relaxation_and_ground_state": ["The learned potential PET-MAD, first guess at the structure, which DFT may not use (6 atoms): 16 s on 4 vCPUs (AMD EPYC).", "r²SCAN single point, 5 runs (6 atoms): from 5 s (320 k-points, light settings) to 12 s (847 k-points) on 4 vCPUs (AMD EPYC), summing to 41 s.", "r²SCAN relaxation, 3 runs (6 atoms): from 10 s (144 k-points, 5 steps) to 20 s (384 k-points, 10 steps) on 4 vCPUs (AMD EPYC), summing to 47 s.", "r²SCAN relaxation (6 atoms, 847 k-points, 8 steps): 10 s on 16 vCPUs (AMD EPYC).", "r²SCAN single point with band energies (6 atoms, 450 k-points, bands at 254 k-points): 18 s on 4 vCPUs (AMD EPYC).", "Together these used 11 vCPU-minutes."]}}